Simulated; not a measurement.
{"formula": "Rb2WBr5Cl", "space_group": "Fmm2", "property": "magnetic ground state among collinear orders", "method": {"name": "r²SCAN+U+rVV10 (U = 3 eV on W)", "program": "dft", "known_error": "On oxides and halides with a U in our tests, it told rightly whether a magnet has a net moment or is an antiferromagnet in 158 of 184, missed measured ordered moments by 0.3 μB on average, and gave an order to 10 of 11 that really have none. Its competing phases and elements may have used any of our builds. Put on one zero, their energies agreed within 0.13 meV per atom in nine of ten, but about one magnetic run in fifty ended in another state."}, "notes": ["The moments are spins alone, and a site's is that within a sphere whose radius is about 0.4 of its atom's shortest bond. That holds only a third to three quarters of a 4d or 5d ion's spin.", "The values with spin–orbit coupling rest on a further run, with no atom moved and the spins started along c. All the others leave it out.", "The magnetic orders were compared without spin–orbit coupling, which is strong on W, and can change which is lowest.", "With a U, an order of the d orbitals can distort a crystal far more than it really does."], "caution": "Some of these results are doubtful; see the notes after them.", "values": {"magnetic_order": "antiferromagnetic", "kind_of_order_is_decided_in_this_method": true, "net_moment_μB_per_formula_unit": 0.0, "site_moments_μB": {"W": [1.26, -1.26]}, "with_spin_orbit": {"sizes_of_spin_moments_μB": {"W": 1.24}}, "without_it_on_the_same_k_points": {"sizes_of_spin_moments_μB": {"W": 1.26}}, "list_of_orders": [{"order": "the ground state's order (spins opposed in half of the W–W pairs at 7.30 Å, all at 7.44 Å and all at 7.49 Å)", "energy_meV_per_magnetic_atom": -3.1}, {"order": "spins opposed in half of the W–W pairs at 7.30 Å, all at 7.44 Å and none at 7.49 Å", "energy_meV_per_magnetic_atom": -1.8}, {"order": "spins opposed in half of the W–W pairs at 7.30 Å, none at 7.44 Å and all at 7.49 Å", "energy_meV_per_magnetic_atom": -0.9}, {"order": "parallel spins", "energy_meV_per_magnetic_atom": 0}, {"order": "spins opposed in all of the W–W pairs at 7.30 Å, none at 7.44 Å and none at 7.49 Å", "energy_meV_per_magnetic_atom": 0.9}]}, "structure": {"cell": {"a": 10.269, "b": 10.808, "c": 10.133}, "sites": [["Rb", "8b", 0.25, 0.25, 0], ["W", "4a", 0, 0, 0.2483], ["Br", "4a", 0, 0, 0.4984], ["Br", "8c", 0, 0.2396, 0.2492], ["Br", "8d", 0.2472, 0, 0.2514], ["Cl", "4a", 0, 0, 0.014]], "relaxed_in": "r²SCAN+U+rVV10 (U = 3 eV on W)", "starting_structure": "a calculated one from the Alexandria database"}, "ground_state": {"method": "r²SCAN+U+rVV10", "program": "dft", "energy_above_hull_meV_per_atom": 1}, "notes_on_the_results": {"notes": ["By their coarse meshes of k-points, the list's energies can be several meV off.", "The crystal's relaxation began in space group I4mm with 9 atoms in the primitive cell, and didn't keep that symmetry.", "Spins are parallel out to 7.21 Å, and opposed in all of the W–W pairs at 7.41 Å and in all at 7.45 Å. The spins form alternating (010) layers, 5.4 Å apart. In the usual tetragonal axes of the undistorted crystal, they are (110) layers. With its spins parallel, the net moment is 2.00 μB per formula unit, which counts the spin outside the spheres too.", "This is the lowest state found from six collinear starts. The list's distances and energies, per W, are from rougher runs with fewer k-points, on the structure relaxed from parallel spins. With the two compared states relaxed and with the full k-points, this state lies 8.5 meV per W below parallel spins. The list leaves out the state without moments, which lies at +1215.", "The electrons with a U may settle in several states, and this is the lowest that a search found in this cell. The orbitals with a U have less symmetry than the starting structure, and the atoms were free to follow. A run that starts from free atoms' orbitals, with high parallel spins, ends instead in another insulating state. That lies 11 meV per atom above the lowest state that a search of the orbitals finds, with both on a starting guess that a learned potential had relaxed and DFT hadn't.", "The gap in r²SCAN+U+rVV10 may be too narrow, but a U on Mo or W can also open a gap in a crystal that is really a metal."]}}